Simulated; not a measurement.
{"formula": "Y6ZnGe2S14", "space_group": "P3", "property": "surface energy and band edges", "of": {"face": "(1 0 -1 0)", "terminations": ["half a plane of Zn, with 2 S at 0.83 Å beneath it as cut", "half a plane of Zn, with 2 S at 0.84 Å beneath it as cut"]}, "method": {"name": "r²SCAN on a slab, with HSE06 for the band edges that are marked so", "program": "dft", "known_error": "In our tests on ten faces, ionisation energies were on average 0.4 eV off in HSE06 and 0.8 in r²SCAN, and up to 1.1 and 1.7 too low (MgO), and seven faces' affinities 0.3 and 0.4 eV off on average, and up to 0.9 and 1.2; the surface energy is untested."}, "notes": ["The band edges are the crystal's own, and leave out the face's states in the gap, which either side may hold.", "The cut leaves half of one plane on each side, and a face that ends in a whole plane can have very different values.", "The cut breaks 10.4 Y–S (2.70 to 3.07 Å) and 5.2 Zn–S (2.46 to 2.65 Å) bonds per nm², for the two new faces together.", "The slab's two sides differ, so its energy and stress are their means, and any pair of numbers is in the order of the terminations.", "The slab is bare and stoichiometric. A learned potential (PET-OMat) chose its cut and starting positions, from which r²SCAN relaxed it, with its middle held. A reconstruction may have been missed.", "The remaining notes are on the crystal's structure and ground state.", "The gap in r²SCAN is typically 20 to 30% too narrow, by our tests."], "caution": "Some of these results are doubtful; see the notes after them.", "structure": {"cell": {"a": 9.746, "c": 5.917}, "sites": [["Y", "3d", 0.1428, 0.3592, 0], ["Y", "3d", 0.3591, 0.2178, 0.5086], ["Zn", "1a", 0, 0, 0.2921], ["Ge", "1b", "1/3", "2/3", 0.4222], ["Ge", "1c", "2/3", "1/3", 0.9335], ["S", "1b", "1/3", "2/3", 0.7943], ["S", "1c", "2/3", "1/3", 0.3043], ["S", "3d", 0.1015, 0.251, 0.5592], ["S", "3d", 0.0963, 0.5727, 0.2647], ["S", "3d", 0.2483, 0.1457, 0.0785], ["S", "3d", 0.5227, 0.0965, 0.7744]], "relaxed_in": "r²SCAN", "starting_structure": "a calculated one from the Materials Project", "slab": {"atoms": 138, "thickness_A": 25.3, "surface_cell": {"a": 9.75, "b": 11.83, "gamma": 90.0}}}, "values": {"mean_surface_energy_J_per_m2": 0.68, "ionisation_energy_eV": [5.75, 5.89], "electron_affinity_eV": [3.32, 3.46], "ionisation_energy_hse06_eV": [6.08, 6.22], "electron_affinity_hse06_eV": [3.04, 3.18], "filled_surface_states_above_valence_top_eV": 0.26, "mean_tensile_surface_stress_averaged_over_directions_N_per_m": 0.2, "outer_atoms_move_out_from_slab_middle_A": [{"Zn": -0.18}, {"Zn": -0.48}]}, "ground_state": {"method": "r²SCAN", "program": "dft", "energy_above_hull_meV_per_atom": 11, "magnetic_order": "none"}, "notes_on_the_results": {"notes": ["Relaxing moves Zn atoms by up to 1.1 Å, so the values are of a face that has rearranged, and may no longer end as it was cut.", "Another cut of this face gives 0.67 J/m², as the mean of its two sides."]}, "run_times": {"this_property": ["The learned potential PET-OMat, first guess at the structure, which DFT may not use (23 atoms): 9 s on 4 vCPUs (Intel Xeon).", "The learned potential PET-OMat, screening and relaxations of candidate slabs, 5 runs (at most 128 atoms): from 72 s (1 face) to 6.0 min (13 faces) on 16 vCPUs (AMD EPYC), summing to 13 min.", "r²SCAN single point, 30 runs: from 7 s (46 atoms, 18 k-points) to 14 min (138 atoms, 30 k-points, cell with vacuum) on 16 vCPUs (AMD EPYC), summing to 77 min.", "r²SCAN single point, 5 runs (23 atoms): from 18 s (36 k-points) to 38 s (42 k-points) on 4 vCPUs, summing to 2.2 min.", "r²SCAN relaxation in a fixed cell, 4 runs (cell with vacuum): from 33 s (46 atoms, 6 k-points, 7 steps) to 2.7 min (138 atoms, 4 k-points, 7 steps) on 16 vCPUs (AMD EPYC), summing to 5.5 min.", "r²SCAN single point with band energies, 2 runs (cell with vacuum): 1.9 min (69 atoms, 12 k-points, bands at 22 k-points) and 4.8 min (138 atoms, 6 k-points, bands at 14 k-points) on 16 vCPUs (AMD EPYC).", "r²SCAN single point with band energies, 2 runs (23 atoms, bands at 1 k-point): 12 s (18 k-points) and 13 s (24 k-points) on 4 vCPUs (AMD EPYC).", "HSE06 single point with band energies (23 atoms, 24 k-points, bands at 3 k-points): 77 s on 16 vCPUs (AMD EPYC).", "HSE06 single point, 2 runs (cell with vacuum): 1.7 min (46 atoms, 6 k-points) and 4.0 min (92 atoms, 4 k-points) on 16 vCPUs (AMD EPYC).", "Together these used 30 vCPU-hours.", "These runs were for 9 cuts of its faces together."]}}